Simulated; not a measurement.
{"formula": "RbMnO4", "space_group": "Pnma", "property": "electronic permittivity and Born charges", "method": {"name": "HSE06 perturbation theory, with the ions held, on the structure from r²SCAN", "program": "dft", "known_error": "In our tests of HSE06 on 19 crystals without moments, the electronic permittivity was typically 2% from the measured one, and at worst 35% too low."}, "notes": ["The indices and the reflectance, at normal incidence, hold well below the gap and above the vibrations, and the polarisability is by Clausius and Mossotti's relation. A single permittivity is a mean over directions, and the single index and the reflectance follow from the mean electronic permittivity. The principal indices are listed lowest first, and the birefringence is their spread.", "Tensors have x along a and y in the plane of a and b, and a Born tensor is that of the atom at its site's listed position, with a row for each direction of the field. An element's sites are numbered in the structure's order.", "The structure's stability wasn't tested in HSE06.", "The remaining notes are on the crystal's structure and ground state.", "The gap in r²SCAN is typically 20 to 30% too narrow, by our tests."], "values": {"electronic_permittivity": 2.68, "refractive_index": 1.64, "principal_refractive_indices": [1.632, 1.633, 1.645], "birefringence": 0.013, "reflectance_below_the_gap": 0.058, "electronic_polarisability_Å3_per_formula_unit": 8.79, "electronic_permittivity_tensor": [[2.66, 0, 0], [0, 2.71, 0], [0, 0, 2.67]], "born_charges_e": [{"site": "Rb", "mean": 1.34, "tensor": [[1.4, 0, -0.2], [0, 1.28, 0], [-0.14, 0, 1.35]]}, {"site": "Mn", "mean": 2.58, "tensor": [[2.52, 0, 0.23], [0, 2.67, 0], [0.09, 0, 2.55]]}, {"site": "O1", "mean": -0.93, "tensor": [[-0.85, 0, 0.66], [0, -0.38, 0], [0.81, 0, -1.54]]}, {"site": "O2", "mean": -0.93, "tensor": [[-1.97, 0, 0.42], [0, -0.35, 0], [0.47, 0, -0.49]]}, {"site": "O3", "mean": -1.03, "tensor": [[-0.55, 0.29, -0.23], [0.26, -1.61, 0.79], [-0.18, 0.72, -0.94]]}]}, "structure": {"cell": {"a": 9.574, "b": 5.62, "c": 7.626}, "sites": [["Rb", "4c", 0.1904, 0.25, 0.1513], ["Mn", "4c", 0.0467, 0.25, 0.7058], ["O", "4c", 0.1427, 0.25, 0.5354], ["O", "4c", 0.3855, 0.25, 0.8469], ["O", "8d", 0.0795, 0.0185, 0.8203]], "relaxed_in": "r²SCAN", "starting_structure": "a measured one from the Crystallography Open Database"}, "ground_state": {"method": "r²SCAN", "program": "dft", "energy_above_hull_meV_per_atom": 12, "magnetic_order": "none"}, "run_times": {"this_property": ["HSE06 single point (24 atoms, 12 k-points): 22 s on 16 vCPUs (AMD EPYC).", "HSE06 DFPT permittivity and Born charges with their ground state (24 atoms, 12 k-points, further k-points of its own for the field's response): 65 s on 32 vCPUs (AMD EPYC).", "Together these used 41 vCPU-minutes."]}}